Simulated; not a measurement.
{"formula": "WIr", "space_group": "Pmma", "property": "vacancy", "of": {"defect": "Ir vacancy", "charge": 0}, "method": {"name": "r²SCAN supercell, relaxed in a fixed cell", "program": "dft", "known_error": "In 25 pure metals the vacancy's energy was 0.3 eV from the measured one on average and up to 1.1 eV off; no alloy or metallic compound was checked, and of magnetic compounds only two oxides, whose O vacancies were 0.3 and 0.9 eV too high."}, "notes": ["It is in a supercell of 48 atoms that repeats every 9.6 Å.", "In the compound the chemical potential of Ir is at most its element's, and wherever it is lower, the vacancy costs less by as much.", "The values leave out spin–orbit coupling."], "values": {"formation_energy_with_its_atom_put_in_its_element_eV": 3.87, "the_same_with_no_atom_moved_eV": 4.03, "element_as": "fcc Ir (space group Fm-3m)", "change_of_net_moment_muB": 0.0}, "structure": {"cell": {"a": 4.456, "b": 2.766, "c": 4.827}, "sites": [["W", "2e", 0.25, 0, 0.1724], ["Ir", "2f", 0.25, 0.5, 0.6768]], "relaxed_in": "r²SCAN", "starting_structure": "a measured one from the Crystallography Open Database"}, "ground_state": {"method": "r²SCAN", "program": "dft", "energy_above_hull_meV_per_atom": 0, "magnetic_order": "none"}, "notes_on_the_results": {"notes": ["Relaxing moves the nearest atoms: 8 W by 0.01 Å inwards on average; 4 Ir by 0.02 Å inwards on average.", "A learned potential (PET-OMat) gave DFT its first guess, and found no other low minimum by pushing the atoms around this vacancy."]}, "run_times": {"this_property": ["The learned potential PET-OMat, relaxations of a supercell with a vacancy (47 atoms, 1 defect position): 21 s on 16 vCPUs (AMD EPYC).", "r²SCAN relaxation in a fixed cell, 2 runs (3×3×3 k-mesh): 38 s (48 atoms, 4 steps) and 48 s (47 atoms, 5 steps) on 16 vCPUs (AMD EPYC).", "r²SCAN single point, 4 runs (47 atoms): from 32 s (3×3×3 k-mesh) to 2.4 min (6×6×6 k-mesh) on 16 vCPUs, summing to 5.0 min.", "r²SCAN single point, 2 runs (4 atoms): 6 s (324 k-points) and 15 s (2,592 k-points) on 4 vCPUs (AMD EPYC).", "Together these used 1.8 vCPU-hours.", "Its runs, timed or not, include those on the perfect crystal, but not any shared ones behind its element's energy."]}}